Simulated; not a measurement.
{"material": "amorphous Ca₀.₆Si₀.₄O₁.₄ on 4H-SiC", "family": "amorphous insulators on GaN and silicon carbide", "design": {"channel": "4H-SiC", "host": "Ca", "guest": "Si", "share": 0.4, "nitrogen": 0}, "what": "one periodic stack of amorphous Ca₀.₆Si₀.₄O₁.₄ and 4H-SiC(0001), with two interfaces", "formula": "Ca27C120H24O75Si138", "method": "Quenched from the melt with the learned potential PET-MAD, and partly relaxed in r²SCAN with the channel's inner planes held. The barriers use this stack's line-up, HSE06 edges for the channel, and dielectric-dependent PBE0 edges for the vibrating glass. The channel is two mirrored halves, whose backs are capped with hydrogen and face each other across a gap.", "check_against_measurements": {"summary": "Barriers for holes were compared with 18 photoemission values from three groups, mostly of simple oxides on GaN. A change of insulator within one group's values was 0.63 eV off, against 1.03 eV for predicting no change, but among the metal oxides alone it was hardly better than predicting no change. Barriers for electrons failed the same check (1.6 eV off, no better than no change), and oxynitrides, the interface's own dipole and the other properties are unchecked.", "properties": {"barrier for holes": {"bar": "missed, with an error in a change of 0.63 eV, where 0.5 was allowed and predicting no change gives 1.03", "least_change_taken_as_resolved": "0.65 eV"}}, "failed": {"barrier for electrons": "an error in a change of 1.63 eV, against a bar of 0.50 and 1.60 for predicting no change"}}, "known_limit": "Against 12 measured cases on GaN and SiC, ten of this method's conduction edges were within about 0.8 eV, as often high as low. MgO's was about 3 eV too low, and that of an oxide of Al and Ti 1.5 eV too high. So a change in the barrier for electrons between insulators was no better than predicting none.", "caveats": ["By our own rule, a cell is partly crystallised if its cations' strongest Bragg peak is over half a perfect crystal's. Glassy ones have 0.15 to 0.4 of it, and some lie between.", "The hybrid's gaps of these glasses can miss those of real films by about 2 eV either way. Silica's is 9.9 eV against a measured 8.9 (Afanas'ev and Stesmans, 2000), and MgO's barriers on GaN are 2.3 eV for holes and 0.1 for electrons, against a measured 1.2 and 2.8 (Supardan and colleagues, 2019)."], "quench_ps": 13.8, "partly_crystallised": false, "strongest_bragg_peak_of_the_cations": 0.185, "barriers_ev": {"electrons": 0.731, "holes": 2.907}, "r2scan_gap_at_one_k_point_ev": 2.752, "largest_force_left_ev_angstrom": 0.085, "structure_from_learned_potential": {"lattice_angstrom": [[9.228, 5.328, 0.0], [-9.228, 5.328, 0.0], [0.0, 0.0, 48.146]], "sites_fractional": [["Si", 0.997, 0.4978, 0.5718], ["Si", 0.1646, 0.8344, 0.5678], ["Si", 0.9994, 0.0026, 0.5672], ["Si", 0.1664, 0.3376, 0.5712], ["Si", 0.3339, 0.6711, 0.5707], ["Si", 0.3332, 0.1701, 0.5685], ["Si", 0.4974, 0.4998, 0.5698], ["Si", 0.6664, 0.8369, 0.5713], ["Si", 0.5004, 0.007, 0.5695], ["Si", 0.6641, 0.3349, 0.5672], ["Si", 0.833, 0.6708, 0.5679], ["Si", 0.8297, 0.1678, 0.57], ["C", 0.1635, 0.6662, 0.5574], ["C", 0.3315, 0.001, 0.5561], ["C", 0.1667, 0.1701, 0.5566], ["C", 0.3325, 0.5034, 0.5568], ["C", 0.5012, 0.8391, 0.5576], ["C", 0.4981, 0.3349, 0.555], ["C", 0.6655, 0.6695, 0.5569], ["C", 0.8319, 0.0007, 0.5564], ["C", 0.6649, 0.1689, 0.5554], ["C", 0.8334, 0.5027, 0.5571], ["C", 0.9995, 0.8353, 0.5549], ["C", 0.999, 0.3352, 0.557], ["Si", 0.1658, 0.6656, 0.5175], ["Si", 0.3333, 0.0001, 0.5167], ["Si", 0.1669, 0.1679, 0.517], ["Si", 0.3328, 0.5005, 0.5176], ["Si", 0.5006, 0.8345, 0.5176], ["Si", 0.4993, 0.3335, 0.5164], ["Si", 0.6661, 0.6675, 0.5173], ["Si", 0.8326, 0.9998, 0.5171], ["Si", 0.6662, 0.1665, 0.5166], ["Si", 0.8338, 0.5003, 0.5171], ["Si", 0.9998, 0.8335, 0.5161], ["Si", 0.0002, 0.3342, 0.5177], ["C", 0.1667, 0.5, 0.5039], ["C", 0.3333, 0.8333, 0.5039], ["C", 0.1667, 1.0, 0.5039], ["C", 0.3333, 0.3333, 0.5039], ["C", 0.5, 0.6667, 0.5039], ["C", 0.5, 0.1667, 0.5039], ["C", 0.6667, 0.5, 0.5039], ["C", 0.8333, 0.8333, 0.5039], ["C", 0.6667, 1.0, 0.5039], ["C", 0.8333, 0.3333, 0.5039], ["C", 0.0, 0.6667, 0.5039], ["C", 0.0, 0.1667, 0.5039], ["Si", 0.1667, 0.5, 0.4646], ["Si", 0.3333, 0.8333, 0.4646], ["Si", 0.1667, 1.0, 0.4646], ["Si", 0.3333, 0.3333, 0.4646], ["Si", 0.5, 0.6667, 0.4646], ["Si", 0.5, 0.1667, 0.4646], ["Si", 0.6667, 0.5, 0.4646], ["Si", 0.8333, 0.8333, 0.4646], ["Si", 0.6667, 1.0, 0.4646], ["Si", 0.8333, 0.3333, 0.4646], ["Si", 0.0, 0.6667, 0.4646], ["Si", 0.0, 0.1667, 0.4646], ["C", 0.1667, 0.6667, 0.4515], ["C", 0.3333, 0.0, 0.4515], ["C", 0.1667, 0.1667, 0.4515], ["C", 0.3333, 0.5, 0.4515], ["C", 0.5, 0.8333, 0.4515], ["C", 0.5, 0.3333, 0.4515], ["C", 0.6667, 0.6667, 0.4515], ["C", 0.8333, 0.0, 0.4515], ["C", 0.6667, 0.1667, 0.4515], ["C", 0.8333, 0.5, 0.4515], ["C", 0.0, 0.8333, 0.4515], ["C", 0.0, 0.3333, 0.4515], ["Si", 0.1667, 0.6667, 0.4123], ["Si", 0.3333, 0.0, 0.4123], ["Si", 0.1667, 0.1667, 0.4123], ["Si", 0.3333, 0.5, 0.4123], ["Si", 0.5, 0.8333, 0.4123], ["Si", 0.5, 0.3333, 0.4123], ["Si", 0.6667, 0.6667, 0.4123], ["Si", 0.8333, 0.0, 0.4123], ["Si", 0.6667, 0.1667, 0.4123], ["Si", 0.8333, 0.5, 0.4123], ["Si", 0.0, 0.8333, 0.4123], ["Si", 0.0, 0.3333, 0.4123], ["C", 1.0, 0.5, 0.3993], ["C", 0.1667, 0.8333, 0.3993], ["C", 0.0, 0.0, 0.3993], ["C", 0.1667, 0.3333, 0.3993], ["C", 0.3333, 0.6667, 0.3993], ["C", 0.3333, 0.1667, 0.3993], ["C", 0.5, 0.5, 0.3993], ["C", 0.6667, 0.8333, 0.3993], ["C", 0.5, 1.0, 0.3993], ["C", 0.6667, 0.3333, 0.3993], ["C", 0.8333, 0.6667, 0.3993], ["C", 0.8333, 0.1667, 0.3993], ["Si", 1.0, 0.5, 0.36], ["Si", 0.1667, 0.8333, 0.36], ["Si", 0.0, 0.0, 0.36], ["Si", 0.1667, 0.3333, 0.36], ["Si", 0.3333, 0.6667, 0.36], ["Si", 0.3333, 0.1667, 0.36], ["Si", 0.5, 0.5, 0.36], ["Si", 0.6667, 0.8333, 0.36], ["Si", 0.5, 1.0, 0.36], ["Si", 0.6667, 0.3333, 0.36], ["Si", 0.8333, 0.6667, 0.36], ["Si", 0.8333, 0.1667, 0.36], ["C", 0.1667, 0.6667, 0.3469], ["C", 0.3333, 0.0, 0.3469], ["C", 0.1667, 0.1667, 0.3469], ["C", 0.3333, 0.5, 0.3469], ["C", 0.5, 0.8333, 0.3469], ["C", 0.5, 0.3333, 0.3469], ["C", 0.6667, 0.6667, 0.3469], ["C", 0.8333, 0.0, 0.3469], ["C", 0.6667, 0.1667, 0.3469], ["C", 0.8333, 0.5, 0.3469], ["C", 0.0, 0.8333, 0.3469], ["C", 0.0, 0.3333, 0.3469], ["H", 0.1667, 0.6667, 0.3247], ["H", 0.3333, 0.0, 0.3247], ["H", 0.1667, 0.1667, 0.3247], ["H", 0.3333, 0.5, 0.3247], ["H", 0.5, 0.8333, 0.3247], ["H", 0.5, 0.3333, 0.3247], ["H", 0.6667, 0.6667, 0.3247], ["H", 0.8333, 0.0, 0.3247], ["H", 0.6667, 0.1667, 0.3247], ["H", 0.8333, 0.5, 0.3247], ["H", 0.0, 0.8333, 0.3247], ["H", 0.0, 0.3333, 0.3247], ["Si", 0.0016, 0.5015, 0.002], ["Si", 0.1639, 0.8302, 0.9995], ["Si", 0.9983, 0.9998, 0.0008], ["Si", 0.1655, 0.3319, 0.0017], ["Si", 0.3349, 0.6684, 0.9981], ["Si", 0.3295, 0.1658, 0.0013], ["Si", 0.4992, 0.4978, 0.9982], ["Si", 0.668, 0.8328, 0.9981], ["Si", 0.5004, 0.0021, 0.9982], ["Si", 0.6678, 0.3333, 0.9987], ["Si", 0.8342, 0.6659, 0.0019], ["Si", 0.8324, 0.1674, 0.9973], ["C", 0.1691, 0.6684, 0.0133], ["C", 0.3308, 0.9982, 0.0119], ["C", 0.1647, 0.1656, 0.0144], ["C", 0.3337, 0.5003, 0.0122], ["C", 0.5013, 0.8348, 0.0117], ["C", 0.4992, 0.3319, 0.0123], ["C", 0.6658, 0.6648, 0.0123], ["C", 0.8325, 0.0005, 0.0121], ["C", 0.6665, 0.1668, 0.0123], ["C", 0.8327, 0.4988, 0.0138], ["C", 0.0004, 0.8342, 0.0134], ["C", 0.9995, 0.3332, 0.0128], ["Si", 0.1678, 0.6674, 0.0523], ["Si", 0.333, 0.9994, 0.0519], ["Si", 0.1663, 0.1665, 0.0531], ["Si", 0.3338, 0.5006, 0.0519], ["Si", 0.5005, 0.8339, 0.0514], ["Si", 0.5001, 0.3332, 0.0519], ["Si", 0.666, 0.6663, 0.0519], ["Si", 0.8325, 0.0001, 0.0517], ["Si", 0.6667, 0.1664, 0.0515], ["Si", 0.8327, 0.4992, 0.0527], ["Si", 0.0003, 0.8337, 0.0526], ["Si", 0.9995, 0.333, 0.0523], ["C", 0.1667, 0.5, 0.0653], ["C", 0.3333, 0.8333, 0.0653], ["C", 0.1667, 1.0, 0.0653], ["C", 0.3333, 0.3333, 0.0653], ["C", 0.5, 0.6667, 0.0653], ["C", 0.5, 0.1667, 0.0653], ["C", 0.6667, 0.5, 0.0653], ["C", 0.8333, 0.8333, 0.0653], ["C", 0.6667, 1.0, 0.0653], ["C", 0.8333, 0.3333, 0.0653], ["C", 0.0, 0.6667, 0.0653], ["C", 0.0, 0.1667, 0.0653], ["Si", 0.1667, 0.5, 0.1046], ["Si", 0.3333, 0.8333, 0.1046], ["Si", 0.1667, 1.0, 0.1046], ["Si", 0.3333, 0.3333, 0.1046], ["Si", 0.5, 0.6667, 0.1046], ["Si", 0.5, 0.1667, 0.1046], ["Si", 0.6667, 0.5, 0.1046], ["Si", 0.8333, 0.8333, 0.1046], ["Si", 0.6667, 1.0, 0.1046], ["Si", 0.8333, 0.3333, 0.1046], ["Si", 0.0, 0.6667, 0.1046], ["Si", 0.0, 0.1667, 0.1046], ["C", 0.1667, 0.6667, 0.1177], ["C", 0.3333, 0.0, 0.1177], ["C", 0.1667, 0.1667, 0.1177], ["C", 0.3333, 0.5, 0.1177], ["C", 0.5, 0.8333, 0.1177], ["C", 0.5, 0.3333, 0.1177], ["C", 0.6667, 0.6667, 0.1177], ["C", 0.8333, 0.0, 0.1177], ["C", 0.6667, 0.1667, 0.1177], ["C", 0.8333, 0.5, 0.1177], ["C", 0.0, 0.8333, 0.1177], ["C", 0.0, 0.3333, 0.1177], ["Si", 0.1667, 0.6667, 0.1569], ["Si", 0.3333, 0.0, 0.1569], ["Si", 0.1667, 0.1667, 0.1569], ["Si", 0.3333, 0.5, 0.1569], ["Si", 0.5, 0.8333, 0.1569], ["Si", 0.5, 0.3333, 0.1569], ["Si", 0.6667, 0.6667, 0.1569], ["Si", 0.8333, 0.0, 0.1569], ["Si", 0.6667, 0.1667, 0.1569], ["Si", 0.8333, 0.5, 0.1569], ["Si", 0.0, 0.8333, 0.1569], ["Si", 0.0, 0.3333, 0.1569], ["C", 1.0, 0.5, 0.1699], ["C", 0.1667, 0.8333, 0.1699], ["C", 0.0, 0.0, 0.1699], ["C", 0.1667, 0.3333, 0.1699], ["C", 0.3333, 0.6667, 0.1699], ["C", 0.3333, 0.1667, 0.1699], ["C", 0.5, 0.5, 0.1699], ["C", 0.6667, 0.8333, 0.1699], ["C", 0.5, 1.0, 0.1699], ["C", 0.6667, 0.3333, 0.1699], ["C", 0.8333, 0.6667, 0.1699], ["C", 0.8333, 0.1667, 0.1699], ["Si", 1.0, 0.5, 0.2092], ["Si", 0.1667, 0.8333, 0.2092], ["Si", 0.0, 0.0, 0.2092], ["Si", 0.1667, 0.3333, 0.2092], ["Si", 0.3333, 0.6667, 0.2092], ["Si", 0.3333, 0.1667, 0.2092], ["Si", 0.5, 0.5, 0.2092], ["Si", 0.6667, 0.8333, 0.2092], ["Si", 0.5, 1.0, 0.2092], ["Si", 0.6667, 0.3333, 0.2092], ["Si", 0.8333, 0.6667, 0.2092], ["Si", 0.8333, 0.1667, 0.2092], ["C", 0.1667, 0.6667, 0.2223], ["C", 0.3333, 0.0, 0.2223], ["C", 0.1667, 0.1667, 0.2223], ["C", 0.3333, 0.5, 0.2223], ["C", 0.5, 0.8333, 0.2223], ["C", 0.5, 0.3333, 0.2223], ["C", 0.6667, 0.6667, 0.2223], ["C", 0.8333, 0.0, 0.2223], ["C", 0.6667, 0.1667, 0.2223], ["C", 0.8333, 0.5, 0.2223], ["C", 0.0, 0.8333, 0.2223], ["C", 0.0, 0.3333, 0.2223], ["H", 0.1667, 0.6667, 0.2445], ["H", 0.3333, 0.0, 0.2445], ["H", 0.1667, 0.1667, 0.2445], ["H", 0.3333, 0.5, 0.2445], ["H", 0.5, 0.8333, 0.2445], ["H", 0.5, 0.3333, 0.2445], ["H", 0.6667, 0.6667, 0.2445], ["H", 0.8333, 0.0, 0.2445], ["H", 0.6667, 0.1667, 0.2445], ["H", 0.8333, 0.5, 0.2445], ["H", 0.0, 0.8333, 0.2445], ["H", 0.0, 0.3333, 0.2445], ["Si", 0.4485, 0.3252, 0.7943], ["Ca", 0.5277, 0.8647, 0.6987], ["Ca", 0.324, 0.9969, 0.8503], ["O", 0.3048, 0.1634, 0.9663], ["O", 0.0196, 0.0166, 0.9663], ["Ca", 0.3443, 0.5201, 0.632], ["Si", 0.9229, 0.2635, 0.846], ["O", 0.0956, 0.9325, 0.7754], ["Ca", 0.7198, 0.2855, 0.6795], ["O", 0.1719, 0.1829, 0.921], ["O", 0.2996, 0.4165, 0.6754], ["O", 0.5247, 0.0979, 0.7032], ["O", 0.8751, 0.2526, 0.7248], ["O", 0.0616, 0.0974, 0.6734], ["Si", 0.3935, 0.7993, 0.814], ["O", 0.946, 0.6046, 0.9222], ["O", 0.7826, 0.4338, 0.7243], ["O", 0.6696, 0.8392, 0.6053], ["O", 0.5389, 0.8764, 0.6518], ["O", 0.7294, 0.9579, 0.7223], ["O", 0.3349, 0.6675, 0.9645], ["Si", 0.9313, 0.7868, 0.8425], ["O", 0.5904, 0.1575, 0.8541], ["O", 0.6843, 0.0922, 0.7656], ["O", 0.8151, 0.158, 0.6026], ["O", 0.0034, 0.8489, 0.6476], ["O", 0.4994, 0.4919, 0.6029], ["O", 0.4978, 0.4943, 0.9644], ["O", 0.6657, 0.2381, 0.9045], ["Si", 0.3857, 0.4639, 0.7057], ["O", 0.9796, 0.7226, 0.8139], ["Ca", 0.166, 0.1615, 0.7561], ["Si", 0.8015, 0.0969, 0.7433], ["O", 0.1395, 0.616, 0.6513], ["Si", 0.9846, 0.4855, 0.6405], ["O", 0.2679, 0.93, 0.6781], ["Ca", 0.0407, 0.6973, 0.6858], ["Ca", 0.6049, 0.6123, 0.8121], ["O", 0.3821, 0.4867, 0.8452], ["Ca", 0.3216, 0.8352, 0.6356], ["O", 0.4301, 0.1851, 0.7777], ["Ca", 0.2536, 0.6, 0.7439], ["O", 0.2952, 0.7439, 0.8422], ["O", 0.3282, 0.8454, 0.7259], ["Ca", 0.6311, 0.1805, 0.8054], ["O", 0.5696, 0.3678, 0.819], ["Ca", 0.7078, 0.4148, 0.8585], ["O", 0.0588, 0.5207, 0.7126], ["O", 0.4926, 0.035, 0.6041], ["O", 0.8342, 0.1697, 0.8199], ["Ca", 0.3243, 0.4945, 0.9377], ["O", 0.6734, 0.8263, 0.9646], ["O", 0.3529, 0.173, 0.6028], ["Ca", 0.7685, 0.9737, 0.7968], ["Ca", 0.7267, 0.7401, 0.7297], ["Ca", 0.3097, 0.9412, 0.7684], ["O", 0.4686, 0.6358, 0.7147], ["Ca", 0.4649, 0.7085, 0.8682], ["O", 0.2484, 0.3785, 0.7281], ["Ca", 0.5197, 0.8529, 0.9367], ["O", 0.6714, 0.3393, 0.9649], ["O", 0.0026, 0.9851, 0.602], ["O", 0.9017, 0.8184, 0.6966], ["O", 0.5068, 0.461, 0.7736], ["O", 0.5918, 0.6615, 0.6494], ["Ca", 0.0717, 0.3209, 0.693], ["Ca", 0.6805, 0.6588, 0.9378], ["Ca", 0.4925, 0.1809, 0.9393], ["O", 0.9836, 0.4911, 0.6059], ["O", 0.1663, 0.3337, 0.6047], ["Ca", 0.0679, 0.0904, 0.8801], ["O", 0.0018, 0.5199, 0.9677], ["Si", 0.3497, 0.9867, 0.7079], ["O", 0.9928, 0.4743, 0.7652], ["O", 0.7972, 0.7596, 0.7764], ["O", 0.9246, 0.4165, 0.8453], ["Si", 0.157, 0.161, 0.9536], ["O", 0.0902, 0.28, 0.8472], ["O", 0.4242, 0.9653, 0.8099], ["O", 0.8404, 0.1806, 0.9643], ["O", 0.1637, 0.3084, 0.967], ["O", 0.0594, 0.882, 0.8636], ["O", 0.8558, 0.6681, 0.9675], ["Si", 0.5034, 0.1878, 0.6157], ["O", 0.2771, 0.1955, 0.8575], ["Si", 0.9416, 0.9265, 0.6709], ["O", 0.9317, 0.0916, 0.7598], ["Si", 0.6455, 0.8234, 0.6394], ["O", 0.1373, 0.8048, 0.965], ["Ca", 0.316, 0.1921, 0.6761], ["O", 0.9159, 0.9046, 0.8207], ["O", 0.5622, 0.9552, 0.8912], ["Ca", 0.0708, 0.5662, 0.8098], ["Si", 0.9515, 0.8322, 0.7921], ["O", 0.8102, 0.9315, 0.6533], ["O", 0.8368, 0.1694, 0.8749], ["O", 0.1456, 0.8394, 0.6029], ["O", 0.293, 0.0826, 0.7246], ["Ca", 0.6718, 0.5201, 0.6336], ["Ca", 0.9749, 0.1637, 0.6298], ["O", 0.8577, 0.5104, 0.6546], ["Si", 0.0015, 0.8414, 0.6144], ["O", 0.8566, 0.6951, 0.6028], ["Ca", 0.5462, 0.2924, 0.7368], ["O", 0.9472, 0.3296, 0.6547], ["O", 0.518, 0.2278, 0.6479], ["Si", 0.9936, 0.6581, 0.9529], ["O", 0.2935, 0.7109, 0.7869], ["O", 0.7743, 0.6589, 0.8518], ["O", 0.283, 0.2843, 0.8062], ["O", 0.3369, 0.6843, 0.6039], ["O", 0.4913, 0.0084, 0.9645], ["O", 0.5437, 0.7928, 0.8177], ["Ca", 0.8488, 0.3467, 0.936], ["O", 0.6472, 0.3249, 0.6015], ["Si", 0.6586, 0.1212, 0.8813], ["Si", 0.2659, 0.3194, 0.8398], ["Si", 0.9245, 0.4282, 0.7344], ["O", 0.4996, 0.6564, 0.9115], ["O", 0.4906, 0.3948, 0.7033]]}, "structure_after_r2scan": {"lattice_angstrom": [[9.228, 5.328, 0.0], [-9.228, 5.328, 0.0], [0.0, 0.0, 48.146]], "sites_fractional": [["Si", 0.9981, 0.4962, 0.5716], ["Si", 0.166, 0.8329, 0.5676], ["Si", 0.0001, 0.0006, 0.5672], ["Si", 0.1668, 0.3353, 0.5712], ["Si", 0.3349, 0.6692, 0.5706], ["Si", 0.3342, 0.1685, 0.5685], ["Si", 0.4985, 0.4981, 0.5698], ["Si", 0.6677, 0.835, 0.5712], ["Si", 0.5012, 0.0049, 0.5692], ["Si", 0.6648, 0.3332, 0.5671], ["Si", 0.8337, 0.669, 0.5677], ["Si", 0.8305, 0.1661, 0.57], ["C", 0.1646, 0.6649, 0.5574], ["C", 0.3322, 0.9997, 0.556], ["C", 0.1673, 0.1683, 0.5568], ["C", 0.3332, 0.5016, 0.557], ["C", 0.5023, 0.8374, 0.5576], ["C", 0.4989, 0.3335, 0.555], ["C", 0.6663, 0.668, 0.557], ["C", 0.8328, 0.9992, 0.5565], ["C", 0.6659, 0.1676, 0.5554], ["C", 0.834, 0.5011, 0.5571], ["C", 0.0004, 0.8338, 0.5549], ["C", 0.9996, 0.3337, 0.5571], ["Si", 0.166, 0.6653, 0.5175], ["Si", 0.3333, 0.9998, 0.5167], ["Si", 0.1671, 0.1675, 0.5171], ["Si", 0.3329, 0.5001, 0.5176], ["Si", 0.5008, 0.8342, 0.5176], ["Si", 0.4993, 0.3332, 0.5165], ["Si", 0.6663, 0.667, 0.5173], ["Si", 0.8328, 0.9996, 0.5172], ["Si", 0.6665, 0.1663, 0.5167], ["Si", 0.8337, 0.4998, 0.5171], ["Si", 0.9999, 0.8333, 0.5161], ["Si", 0.0003, 0.3338, 0.5177], ["C", 0.1667, 0.5, 0.5039], ["C", 0.3333, 0.8333, 0.5039], ["C", 0.1667, 1.0, 0.5039], ["C", 0.3333, 0.3333, 0.5039], ["C", 0.5, 0.6667, 0.5039], ["C", 0.5, 0.1667, 0.5039], ["C", 0.6667, 0.5, 0.5039], ["C", 0.8333, 0.8333, 0.5039], ["C", 0.6667, 1.0, 0.5039], ["C", 0.8333, 0.3333, 0.5039], ["C", 0.0, 0.6667, 0.5039], ["C", 0.0, 0.1667, 0.5039], ["Si", 0.1667, 0.5, 0.4646], ["Si", 0.3333, 0.8333, 0.4646], ["Si", 0.1667, 1.0, 0.4646], ["Si", 0.3333, 0.3333, 0.4646], ["Si", 0.5, 0.6667, 0.4646], ["Si", 0.5, 0.1667, 0.4646], ["Si", 0.6667, 0.5, 0.4646], ["Si", 0.8333, 0.8333, 0.4646], ["Si", 0.6667, 1.0, 0.4646], ["Si", 0.8333, 0.3333, 0.4646], ["Si", 0.0, 0.6667, 0.4646], ["Si", 0.0, 0.1667, 0.4646], ["C", 0.1667, 0.6667, 0.4515], ["C", 0.3333, 0.0, 0.4515], ["C", 0.1667, 0.1667, 0.4515], ["C", 0.3333, 0.5, 0.4515], ["C", 0.5, 0.8333, 0.4515], ["C", 0.5, 0.3333, 0.4515], ["C", 0.6667, 0.6667, 0.4515], ["C", 0.8333, 0.0, 0.4515], ["C", 0.6667, 0.1667, 0.4515], ["C", 0.8333, 0.5, 0.4515], ["C", 0.0, 0.8333, 0.4515], ["C", 0.0, 0.3333, 0.4515], ["Si", 0.1667, 0.6667, 0.4123], ["Si", 0.3333, 0.0, 0.4123], ["Si", 0.1667, 0.1667, 0.4123], ["Si", 0.3333, 0.5, 0.4123], ["Si", 0.5, 0.8333, 0.4123], ["Si", 0.5, 0.3333, 0.4123], ["Si", 0.6667, 0.6667, 0.4123], ["Si", 0.8333, 0.0, 0.4123], ["Si", 0.6667, 0.1667, 0.4123], ["Si", 0.8333, 0.5, 0.4123], ["Si", 0.0, 0.8333, 0.4123], ["Si", 0.0, 0.3333, 0.4123], ["C", 1.0, 0.5, 0.3993], ["C", 0.1667, 0.8333, 0.3993], ["C", 0.0, 0.0, 0.3993], ["C", 0.1667, 0.3333, 0.3993], ["C", 0.3333, 0.6667, 0.3993], ["C", 0.3333, 0.1667, 0.3993], ["C", 0.5, 0.5, 0.3993], ["C", 0.6667, 0.8333, 0.3993], ["C", 0.5, 1.0, 0.3993], ["C", 0.6667, 0.3333, 0.3993], ["C", 0.8333, 0.6667, 0.3993], ["C", 0.8333, 0.1667, 0.3993], ["Si", 1.0, 0.5, 0.36], ["Si", 0.1667, 0.8333, 0.36], ["Si", 0.0, 0.0, 0.36], ["Si", 0.1667, 0.3333, 0.36], ["Si", 0.3333, 0.6667, 0.36], ["Si", 0.3333, 0.1667, 0.36], ["Si", 0.5, 0.5, 0.36], ["Si", 0.6667, 0.8333, 0.36], ["Si", 0.5, 1.0, 0.36], ["Si", 0.6667, 0.3333, 0.36], ["Si", 0.8333, 0.6667, 0.36], ["Si", 0.8333, 0.1667, 0.36], ["C", 0.1667, 0.6667, 0.3469], ["C", 0.3333, 0.0, 0.3469], ["C", 0.1667, 0.1667, 0.3469], ["C", 0.3333, 0.5, 0.3469], ["C", 0.5, 0.8333, 0.3469], ["C", 0.5, 0.3333, 0.3469], ["C", 0.6667, 0.6667, 0.3469], ["C", 0.8333, 0.0, 0.3469], ["C", 0.6667, 0.1667, 0.3469], ["C", 0.8333, 0.5, 0.3469], ["C", 0.0, 0.8333, 0.3469], ["C", 0.0, 0.3333, 0.3469], ["H", 0.1667, 0.6667, 0.3247], ["H", 0.3333, 0.0, 0.3247], ["H", 0.1667, 0.1667, 0.3247], ["H", 0.3333, 0.5, 0.3247], ["H", 0.5, 0.8333, 0.3247], ["H", 0.5, 0.3333, 0.3247], ["H", 0.6667, 0.6667, 0.3247], ["H", 0.8333, 0.0, 0.3247], ["H", 0.6667, 0.1667, 0.3247], ["H", 0.8333, 0.5, 0.3247], ["H", 0.0, 0.8333, 0.3247], ["H", 0.0, 0.3333, 0.3247], ["Si", 0.0015, 0.5012, 0.0019], ["Si", 0.1635, 0.8293, 0.9996], ["Si", 0.9988, 0.9989, 0.0009], ["Si", 0.1656, 0.3305, 0.0016], ["Si", 0.3345, 0.6668, 0.9981], ["Si", 0.3302, 0.1647, 0.0015], ["Si", 0.4997, 0.4966, 0.9985], ["Si", 0.6687, 0.8318, 0.9983], ["Si", 0.5004, 0.0008, 0.9983], ["Si", 0.6683, 0.3323, 0.999], ["Si", 0.8344, 0.6653, 0.0023], ["Si", 0.8323, 0.1658, 0.9977], ["C", 0.1691, 0.6674, 0.0132], ["C", 0.3309, 0.9972, 0.0119], ["C", 0.1653, 0.1649, 0.0144], ["C", 0.3336, 0.499, 0.0121], ["C", 0.5013, 0.8336, 0.0116], ["C", 0.4997, 0.3309, 0.0123], ["C", 0.6659, 0.664, 0.0125], ["C", 0.8329, 0.9994, 0.0122], ["C", 0.6666, 0.1657, 0.0123], ["C", 0.8329, 0.498, 0.0139], ["C", 0.0006, 0.8337, 0.0135], ["C", 0.9999, 0.3329, 0.0126], ["Si", 0.1678, 0.6672, 0.0522], ["Si", 0.3328, 0.9989, 0.0519], ["Si", 0.1663, 0.1663, 0.053], ["Si", 0.3336, 0.5002, 0.0518], ["Si", 0.5005, 0.8336, 0.0513], ["Si", 0.5001, 0.3329, 0.0519], ["Si", 0.666, 0.6661, 0.052], ["Si", 0.8326, 0.9998, 0.0517], ["Si", 0.6666, 0.1661, 0.0516], ["Si", 0.8326, 0.4989, 0.0527], ["Si", 0.0003, 0.8337, 0.0526], ["Si", 0.9996, 0.333, 0.0522], ["C", 0.1667, 0.5, 0.0653], ["C", 0.3333, 0.8333, 0.0653], ["C", 0.1667, 1.0, 0.0653], ["C", 0.3333, 0.3333, 0.0653], ["C", 0.5, 0.6667, 0.0653], ["C", 0.5, 0.1667, 0.0653], ["C", 0.6667, 0.5, 0.0653], ["C", 0.8333, 0.8333, 0.0653], ["C", 0.6667, 1.0, 0.0653], ["C", 0.8333, 0.3333, 0.0653], ["C", 0.0, 0.6667, 0.0653], ["C", 0.0, 0.1667, 0.0653], ["Si", 0.1667, 0.5, 0.1046], ["Si", 0.3333, 0.8333, 0.1046], ["Si", 0.1667, 1.0, 0.1046], ["Si", 0.3333, 0.3333, 0.1046], ["Si", 0.5, 0.6667, 0.1046], ["Si", 0.5, 0.1667, 0.1046], ["Si", 0.6667, 0.5, 0.1046], ["Si", 0.8333, 0.8333, 0.1046], ["Si", 0.6667, 1.0, 0.1046], ["Si", 0.8333, 0.3333, 0.1046], ["Si", 0.0, 0.6667, 0.1046], ["Si", 0.0, 0.1667, 0.1046], ["C", 0.1667, 0.6667, 0.1177], ["C", 0.3333, 0.0, 0.1177], ["C", 0.1667, 0.1667, 0.1177], ["C", 0.3333, 0.5, 0.1177], ["C", 0.5, 0.8333, 0.1177], ["C", 0.5, 0.3333, 0.1177], ["C", 0.6667, 0.6667, 0.1177], ["C", 0.8333, 0.0, 0.1177], ["C", 0.6667, 0.1667, 0.1177], ["C", 0.8333, 0.5, 0.1177], ["C", 0.0, 0.8333, 0.1177], ["C", 0.0, 0.3333, 0.1177], ["Si", 0.1667, 0.6667, 0.1569], ["Si", 0.3333, 0.0, 0.1569], ["Si", 0.1667, 0.1667, 0.1569], ["Si", 0.3333, 0.5, 0.1569], ["Si", 0.5, 0.8333, 0.1569], ["Si", 0.5, 0.3333, 0.1569], ["Si", 0.6667, 0.6667, 0.1569], ["Si", 0.8333, 0.0, 0.1569], ["Si", 0.6667, 0.1667, 0.1569], ["Si", 0.8333, 0.5, 0.1569], ["Si", 0.0, 0.8333, 0.1569], ["Si", 0.0, 0.3333, 0.1569], ["C", 1.0, 0.5, 0.1699], ["C", 0.1667, 0.8333, 0.1699], ["C", 0.0, 0.0, 0.1699], ["C", 0.1667, 0.3333, 0.1699], ["C", 0.3333, 0.6667, 0.1699], ["C", 0.3333, 0.1667, 0.1699], ["C", 0.5, 0.5, 0.1699], ["C", 0.6667, 0.8333, 0.1699], ["C", 0.5, 1.0, 0.1699], ["C", 0.6667, 0.3333, 0.1699], ["C", 0.8333, 0.6667, 0.1699], ["C", 0.8333, 0.1667, 0.1699], ["Si", 1.0, 0.5, 0.2092], ["Si", 0.1667, 0.8333, 0.2092], ["Si", 0.0, 0.0, 0.2092], ["Si", 0.1667, 0.3333, 0.2092], ["Si", 0.3333, 0.6667, 0.2092], ["Si", 0.3333, 0.1667, 0.2092], ["Si", 0.5, 0.5, 0.2092], ["Si", 0.6667, 0.8333, 0.2092], ["Si", 0.5, 1.0, 0.2092], ["Si", 0.6667, 0.3333, 0.2092], ["Si", 0.8333, 0.6667, 0.2092], ["Si", 0.8333, 0.1667, 0.2092], ["C", 0.1667, 0.6667, 0.2223], ["C", 0.3333, 0.0, 0.2223], ["C", 0.1667, 0.1667, 0.2223], ["C", 0.3333, 0.5, 0.2223], ["C", 0.5, 0.8333, 0.2223], ["C", 0.5, 0.3333, 0.2223], ["C", 0.6667, 0.6667, 0.2223], ["C", 0.8333, 0.0, 0.2223], ["C", 0.6667, 0.1667, 0.2223], ["C", 0.8333, 0.5, 0.2223], ["C", 0.0, 0.8333, 0.2223], ["C", 0.0, 0.3333, 0.2223], ["H", 0.1667, 0.6667, 0.2445], ["H", 0.3333, 0.0, 0.2445], ["H", 0.1667, 0.1667, 0.2445], ["H", 0.3333, 0.5, 0.2445], ["H", 0.5, 0.8333, 0.2445], ["H", 0.5, 0.3333, 0.2445], ["H", 0.6667, 0.6667, 0.2445], ["H", 0.8333, 0.0, 0.2445], ["H", 0.6667, 0.1667, 0.2445], ["H", 0.8333, 0.5, 0.2445], ["H", 0.0, 0.8333, 0.2445], ["H", 0.0, 0.3333, 0.2445], ["Si", 0.464, 0.3149, 0.7949], ["Ca", 0.5437, 0.8586, 0.6983], ["Ca", 0.3447, 0.9868, 0.85], ["O", 0.3073, 0.1619, 0.9664], ["O", 0.0212, 0.0151, 0.9664], ["Ca", 0.3463, 0.515, 0.6314], ["Si", 0.937, 0.2505, 0.8468], ["O", 0.1118, 0.921, 0.774], ["Ca", 0.7243, 0.2817, 0.6785], ["O", 0.1761, 0.1782, 0.921], ["O", 0.309, 0.4091, 0.6749], ["O", 0.5369, 0.0875, 0.7027], ["O", 0.8908, 0.2416, 0.7255], ["O", 0.0659, 0.0899, 0.6739], ["Si", 0.41, 0.788, 0.8132], ["O", 0.9422, 0.6101, 0.9221], ["O", 0.7915, 0.4192, 0.725], ["O", 0.6736, 0.8357, 0.6054], ["O", 0.5422, 0.8702, 0.6516], ["O", 0.7417, 0.9451, 0.7233], ["O", 0.3347, 0.6641, 0.9644], ["Si", 0.9533, 0.7767, 0.8414], ["O", 0.6068, 0.1523, 0.8536], ["O", 0.7001, 0.0805, 0.7662], ["O", 0.8171, 0.1553, 0.6027], ["O", 0.0073, 0.8439, 0.6475], ["O", 0.5018, 0.4898, 0.603], ["O", 0.4997, 0.4924, 0.9646], ["O", 0.6735, 0.2342, 0.9041], ["Si", 0.3962, 0.4549, 0.705], ["O", 0.9987, 0.7117, 0.8126], ["Ca", 0.1789, 0.1517, 0.7554], ["Si", 0.8166, 0.0858, 0.7437], ["O", 0.1441, 0.6112, 0.6513], ["Si", 0.989, 0.4816, 0.6402], ["O", 0.2743, 0.9251, 0.6781], ["Ca", 0.0479, 0.691, 0.6857], ["Ca", 0.6227, 0.6016, 0.8121], ["O", 0.3958, 0.4763, 0.8458], ["Ca", 0.3259, 0.8316, 0.6352], ["O", 0.4483, 0.1756, 0.7784], ["Ca", 0.2661, 0.5924, 0.7426], ["O", 0.3096, 0.7316, 0.8411], ["O", 0.3405, 0.8365, 0.725], ["Ca", 0.6506, 0.1726, 0.8055], ["O", 0.5877, 0.3617, 0.8191], ["Ca", 0.7269, 0.4074, 0.8591], ["O", 0.0675, 0.5119, 0.7127], ["O", 0.494, 0.0312, 0.6041], ["O", 0.8492, 0.1539, 0.8209], ["Ca", 0.3273, 0.491, 0.9382], ["O", 0.674, 0.8231, 0.9647], ["O", 0.355, 0.1703, 0.603], ["Ca", 0.7844, 0.9615, 0.7968], ["Ca", 0.7343, 0.7254, 0.7297], ["Ca", 0.3286, 0.9331, 0.7681], ["O", 0.4786, 0.6262, 0.7145], ["Ca", 0.4735, 0.6983, 0.8685], ["O", 0.2593, 0.3689, 0.7273], ["Ca", 0.5205, 0.8492, 0.9375], ["O", 0.673, 0.3378, 0.965], ["O", 0.0041, 0.9819, 0.6022], ["O", 0.9079, 0.8095, 0.6964], ["O", 0.5188, 0.4493, 0.7738], ["O", 0.5962, 0.657, 0.6497], ["Ca", 0.0805, 0.3143, 0.6922], ["Ca", 0.682, 0.6544, 0.9384], ["Ca", 0.4965, 0.1804, 0.9396], ["O", 0.9857, 0.4888, 0.6059], ["O", 0.1663, 0.3301, 0.6048], ["Ca", 0.0858, 0.0767, 0.8804], ["O", 0.0004, 0.5202, 0.9674], ["Si", 0.3618, 0.9788, 0.7074], ["O", 0.0036, 0.462, 0.7654], ["O", 0.8126, 0.7468, 0.776], ["O", 0.9409, 0.4046, 0.8449], ["Si", 0.1592, 0.1583, 0.9537], ["O", 0.1043, 0.266, 0.8484], ["O", 0.4431, 0.9549, 0.8095], ["O", 0.8389, 0.1767, 0.9646], ["O", 0.1646, 0.3058, 0.9668], ["O", 0.0827, 0.8717, 0.8621], ["O", 0.8549, 0.667, 0.9679], ["Si", 0.5047, 0.1835, 0.6156], ["O", 0.2949, 0.1858, 0.8585], ["Si", 0.9454, 0.9194, 0.6709], ["O", 0.9461, 0.0796, 0.7604], ["Si", 0.649, 0.818, 0.6392], ["O", 0.1362, 0.8042, 0.9649], ["Ca", 0.3204, 0.1821, 0.6756], ["O", 0.9368, 0.8943, 0.8197], ["O", 0.5671, 0.9494, 0.8909], ["Ca", 0.0881, 0.5535, 0.8094], ["Si", 0.9688, 0.8207, 0.7909], ["O", 0.8128, 0.9254, 0.6539], ["O", 0.8469, 0.1616, 0.8757], ["O", 0.1481, 0.8372, 0.6029], ["O", 0.3091, 0.0757, 0.725], ["Ca", 0.6757, 0.5163, 0.633], ["Ca", 0.9762, 0.1581, 0.6293], ["O", 0.8622, 0.5059, 0.6547], ["Si", 0.0037, 0.838, 0.6142], ["O", 0.8583, 0.6922, 0.6029], ["Ca", 0.5556, 0.2837, 0.7367], ["O", 0.9534, 0.3262, 0.6545], ["O", 0.5196, 0.2202, 0.648], ["Si", 0.9921, 0.659, 0.9529], ["O", 0.3101, 0.7013, 0.786], ["O", 0.7959, 0.6508, 0.8509], ["O", 0.2989, 0.2719, 0.8072], ["O", 0.339, 0.6807, 0.6039], ["O", 0.4921, 0.0067, 0.9645], ["O", 0.559, 0.7801, 0.817], ["Ca", 0.8512, 0.3429, 0.9371], ["O", 0.648, 0.3217, 0.6016], ["Si", 0.6692, 0.1154, 0.8815], ["Si", 0.2816, 0.3082, 0.8407], ["Si", 0.9351, 0.4155, 0.7347], ["O", 0.5029, 0.652, 0.9119], ["O", 0.5011, 0.3856, 0.7028]]}, "definitions": "The barrier for holes is the channel's valence edge less the insulator's, and that for electrons is the insulator's conduction edge less the channel's. By our own rule, the glass's valence edge passes over one filled level for every 20 anions, which in oxides usually puts it 0.2 to 0.7 eV under the highest, and with nitrogen can put it further. Its conduction edge passes over up to as many empty levels that are spread over fewer than ten atoms.", "run_times": ["r²SCAN and HSE06 on the channel's crystal (8 atoms): 8 s on 16 vCPUs (Intel Xeon).", "melt, quench and vibrations of the glass with PET-MAD, 6 runs (113 atoms): 1,828 to 2,548 s each on 4 vCPUs (AMD EPYC).", "r²SCAN relaxation of the glass in the DFT code, 6 runs (113 atoms): 233 to 663 s each on 16 vCPUs (AMD EPYC, Intel Xeon).", "levels of the glass in the DFT code, once with HSE06 and twice with dielectric-dependent PBE0, 6 runs (113 atoms): 206 to 513 s each on 16 vCPUs (AMD EPYC, Intel Xeon).", "melt and quench of the insulator on the channel with PET-MAD, 10 runs (288 atoms): 1,222 to 1,606 s each on 16 vCPUs (AMD EPYC).", "r²SCAN relaxation of the stack in the DFT code, 10 runs (384 atoms): 162 to 609 s each on 16 vCPUs (AMD EPYC, Intel Xeon)."]}